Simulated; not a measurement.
{"formula": "BiO(NO3)", "space_group": "Pcca", "property": "band gap under pressure", "method": {"name": "r²SCAN+rVV10, from cells of slightly less and more volume with the shape and atoms relaxed, at 0 K", "program": "dft", "known_error": "In our tests of r²SCAN on nine mostly stiff crystals without moments, the gap's dE/d ln V was on average 1.0 eV from the measured one and its dE/dP 7 meV per GPa, though a soft crystal's error per GPa can be many times that."}, "notes": ["Its molecules, chains or layers are only weakly bound to one another, so the modulus, and any slope per GPa, is rough.", "The slopes leave out spin–orbit coupling, which can change them.", "The remaining notes are on the crystal's structure and ground state.", "Without spin–orbit coupling, a wide gap in r²SCAN+rVV10 of an oxide of Bi is typically within about 10% of the measured edge of absorption.", "With spin–orbit coupling a gap in r²SCAN+rVV10 is usually too narrow, so it needn't be nearer the real one than the gap without."], "caution": "Some of these results are doubtful; see the notes after them.", "values": {"gap_slope_with_pressure_meV_per_GPa": 5.8, "gap_slope_with_log_volume_eV": -0.36, "least_direct_gap_slope_with_log_volume_eV": -0.53, "hydrostatic_bulk_modulus_GPa": 61.4}, "structure": {"cell": {"a": 5.63, "b": 9.223, "c": 5.646}, "sites": [["Bi", "4c", 0, 0.1321, 0.25], ["N", "4c", 0, 0.6366, 0.25], ["O", "4c", 0, 0.5067, 0.25], ["O", "4d", 0.25, 0, 0.0141], ["O", "8f", 0.1351, 0.2896, 0.8878]], "relaxed_in": "r²SCAN+rVV10", "starting_structure": "a guess, made by putting other elements into another crystal's structure, and relaxing or resizing it with learned potentials"}, "ground_state": {"method": "r²SCAN+rVV10", "program": "dft", "energy_above_hull_meV_per_atom": 0, "band_gap_eV": 3.07, "band_gap_with_spin_orbit_eV": 2.47, "magnetic_order": "none"}, "notes_on_the_results": {"notes": ["With 2% less and more volume (steps of 0.02 in ln V), and the shape and atoms relaxed, the pressure changes by +1.37 and −1.09 GPa, which is a bulk modulus of 61.4 GPa. Each 1% of volume changes a by 0.17%, b by 0.65% and c by 0.18%.", "The r²SCAN+rVV10 gap changes by +4 meV when squeezed and by −10 meV when stretched, so dE/d ln V is −0.36 eV and dE/dP is 5.8 meV per GPa. The two sides differ, so that slope is rough.", "The least direct gap changes by +9 meV when squeezed and by −12 meV when stretched, so its dE/d ln V is −0.53 eV and its dE/dP is 8.6 meV per GPa.", "A slope of under 1 eV in the volume is within the method's error, so even its sign is unsure."]}, "run_times": {"this_property": ["r²SCAN+rVV10 relaxation in a fixed cell, 8 runs (24 atoms, 150 k-points): from 15 s (1 step) to 29 s (6 steps) on 16 vCPUs (AMD EPYC), summing to 3.0 min.", "r²SCAN+rVV10 single point with band energies, 3 runs (24 atoms, 36 k-points): from 8 s (bands at 48 k-points) to 12 s (bands at 77 k-points) on 16 vCPUs (AMD EPYC), summing to 32 s.", "Together these used 57 vCPU-minutes."]}}